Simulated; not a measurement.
{"formula": "RbPb2LaCl8", "space_group": "Pmmm", "property": "spin–orbit splittings at the band edges", "method": {"name": "r²SCAN with spin–orbit coupling", "program": "dft", "known_error": "In our tests on 11 semiconductors with no atom heavier than tellurium, r²SCAN's split-off energies were typically 5% under the measured ones (in Carrier and Wei, arXiv:cond-mat/0403409), while its gaps are usually too narrow, and its spin splittings have had only one test against measurement (Sakano et al., arXiv:1205.3005)."}, "notes": ["The bands, and so the gap, were made self-consistent with spin–orbit coupling, with no atom moved.", "The crystal has an inversion, which with time reversal keeps every level twofold, so no band's spins are split.", "Coordinates of k are in the reciprocal axes of the conventional cell.", "The remaining notes are on the crystal's structure and ground state.", "Without spin–orbit coupling, the gap in r²SCAN+rVV10 of a halide of Tl or Pb is typically about 10% too narrow.", "With spin–orbit coupling a gap in r²SCAN+rVV10 is usually too narrow, so it needn't be nearer the real one than the gap without."], "caution": "The crystal's structure or ground state is in some doubt; see the notes after the results.", "structure": {"cell": {"a": 5, "b": 7.106, "c": 9.829}, "sites": [["Rb", "1a", 0, 0, 0], ["Pb", "2t", 0.5, 0.5, 0.2367], ["La", "1c", 0, 0, 0.5], ["Cl", "2o", 0.5, 0.2697, 0], ["Cl", "2p", 0.5, 0.2296, 0.5], ["Cl", "4u", 0, 0.256, 0.2717]], "relaxed_in": "r²SCAN+rVV10", "starting_structure": "a calculated one from the Alexandria database"}, "values": {"r²SCAN_gap_without_the_coupling_eV": 3.82, "r²SCAN_gap_with_the_coupling_eV": 3.33, "valence_top_at": "zone-boundary point k = (0, 0.5, 0)", "conduction_bottom_at": "zone-boundary point k = (0, 0.5, 0)", "valence_spin_splitting_meV": 0, "valence_spin_splitting_coefficient_α_eV_Å": 0, "conduction_spin_splitting_meV": 0, "conduction_spin_splitting_coefficient_α_eV_Å": 0}, "ground_state": {"method": "r²SCAN+rVV10", "program": "dft", "energy_above_hull_meV_per_atom": 57, "magnetic_order": "none"}, "notes_on_the_results": {"notes": ["Without the coupling, the conduction edge at the zone-boundary point k = (0, 0.5, 0) has three levels within 391 meV. With it, the second pair of levels there lies 665 meV higher than the first, and the third 773 meV higher. The closest fit to one threefold level has a split-off energy of 641 meV. That doesn't count as a value, since levels so far apart may be unrelated, and fit by chance.", "Without the coupling, the valence edge isn't a threefold level that lies clear of the other bands, so it gets no split-off energy.", "The remaining notes are on the crystal's structure and ground state.", "The crystal's relaxation moved far from the starting structure.", "The crystal's relaxation began in space group P2/m with 12 atoms in the primitive cell, and ended within 0.03 Å of the higher symmetry of space group Pmmm."]}, "run_times": {"this_property": ["r²SCAN single point, 2 runs (12 atoms): 10 s (36 k-points) and 19 s (108 k-points) on 4 vCPUs (Intel Xeon).", "r²SCAN single point with band energies (12 atoms, 36 k-points, bands at 75 k-points): 19 s on 16 vCPUs (Intel Xeon).", "r²SCAN single point with band energies (12 atoms, 36 k-points, bands at 5 k-points): 10 s on 4 vCPUs (Intel Xeon).", "r²SCAN+SOC single point with band energies (12 atoms, 36 k-points, with a search for the band edges over many further k-points): 18 s on 16 vCPUs (Intel Xeon).", "Together these used 12 vCPU-minutes."]}}